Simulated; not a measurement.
{"what": "Modifying a surface, as before an etch: added H, on bare Au(100)", "coverage": "1 H atom in the cell, which is 0.7 per nm², or 1/16 for each (1×1) cell of the unreconstructed face", "series": "The coverage changes, through 1, 4, 8, 12, 16, 24 and 32 in the cell.", "method": "Plane-wave PAW DFT in our DFT code, with a smooth cutoff centred on 570 eV, a Γ-centred 3×3 mesh, a dipole correction, and Gaussian smearing of 0.2 eV, extrapolated to zero. Slabs and gases were relaxed in r²SCAN+rVV10. RPBE and rev-vdW-DF2 are single points on the r²SCAN+rVV10 structures and lattice, and of those only rev-vdW-DF2 has dispersion. The cell keeps the untreated lattice, so a modified layer can be strained. Energies have no zero-point, thermal or spin–orbit terms, and none is a barrier. Each slab's energy had a search for lower electronic states, spin-polarised ones included. Each gas is the lowest of a few shapes, in each functional's own lowest spin, which needn't be the measured ground state.", "starting_surface": "Au₈₀, over 134.5 Å². The slab was cut from the bulk crystal, with 5 atomic layers. The lowest 2 are held at the bulk's places. It lacks any reconstruction that needs a larger cell or another number of atoms, which the real clean face can have.", "search": "Basin hopping with short anneals, on the learned potentials PET-MAD-XS and PET-MAD-S (1.6), which have no spin, tried 7,410 structures, with the added atoms on the surface, in its bonds and beneath it. The lowest structures with other added elements were also tried here, first on a learned potential. The surface's own atoms could move, but none was added or lost. A structure didn't count if a molecule had come off (but for a hydride that hydrogen bonds hold), if two like added atoms had bonded, if one lay among the held atoms, or if it stood over 6 Å above the starting top. DFT calculated 11 of them and relaxed 3, with PET-MAD-S choosing the optimiser's steps. DFT ranked them without spin, apart from the few that had a search for lower states. The lowest in this cell needn't be the real surface's form, nor one that it can reach.", "known_errors": "This kind's check against measurements passed for structures, and missed for energies and levels. In r²SCAN+rVV10, 25 bond lengths of adatoms on metals, Si and Ge were off by a mean 1.3% (0.03 Å), and the commonest site was right in all 30 layers, though for I on Ni(100) the lowest structure was a rebuilt one, and not the measured overlayer. It overbound H, O, Cl and I on metals by a mean 12% of the bond to the free atom (0.41 eV in 14 cases, against a mark of 8%), and by 28% in the four with a halogen. On those 14, rev-vdW-DF2 erred by 12% and RPBE by 5%. They take the lowest calculated coverage, which can be below the measured one. In r²SCAN+rVV10, eight changes of a work function, ionisation energy or electron affinity were off by a mean 38% (0.51 eV, against a mark of 25%), and 11 of 12 measured signs were right. The largest error was 87% (2.6 eV), for O on diamond, where the search found a rebuilt layer that the real surface needn't have. Against nine measured enthalpies of reactions among main-group gases, the bare electronic energies were off by a mean 2% (0.16 eV) in r²SCAN+rVV10, 8% in RPBE, 5% in rev-vdW-DF2 and 2% in HSE06. Against four of tungsten's fluorides, which also lack spin–orbit coupling, r²SCAN+rVV10 overbound by a mean 7% (0.9 eV). Removal energies haven't been checked against measurements, and aren't etch rates. They can jump by several eV between coverages, with how well the hole heals. Of about 1,600 whose remaining atoms another calculation also reached, a fifth were over 10% lower with the rest in its lowest known form. RPBE's removal energies can be far below the others'. In one test each on Si, TiN and HfO₂, relaxing the slabs in RPBE at its own volume raised them by 1, 5 and 19% (up to 0.65 eV), which closed under a fifth of that difference. A second search, twice as hard and from another seed, ended over 0.05 eV a cell above or below the first in 3 of 78 plain overlayers, and in 33 of 76 rebuilt layers. Those 33 differed by a median 3% of the mean reaction energy (0.04 eV), and four by over 10%. On the same structures and one k-point, VASP differed from our DFT code by a mean 0.7% in both 173 reaction energies (0.01 eV) and 100 removal energies (0.03 eV).", "lowest_structure_in_r²SCAN+rVV10": "The added atoms lie on the surface, and break none of its back bonds.", "reaction_energies_eV (negative is downhill)": [{"reaction": "1/2 H₂(g) → H(surface)", "mean_from_the_starting_surface": {"r²SCAN+rVV10": 0.02, "RPBE": 0.27, "rev-vdW-DF2": 0.11}, "methods_on_its_sign": "too near zero to tell"}, {"reaction": "H(g) → H(surface)", "mean_from_the_starting_surface": {"r²SCAN+rVV10": -2.32, "RPBE": -2.02, "rev-vdW-DF2": -2.32}, "methods_on_its_sign": "they agree"}], "taking_off_an_atom": {"about": "The energy to take one atom of the surface into the gas, alone or with ligands from within 5 Å. PET-MAD-S ranked up to 12 unlike atoms that have enough within that reach, mostly with only their own and the nearest others, and DFT relaxed what the easiest of those left behind. That had no further search, so each value is an upper bound on its reaction's energy in this cell. A lone atom was taken from a modified site. Bonds and moves are net changes, since a like atom can drop into the hole. Only these products were tried.", "from_this_surface": [{"leaves_as": "Au(g)", "its_unpaired_electrons_in_r²SCAN+rVV10": 1, "energy_eV": {"r²SCAN+rVV10": 4.43, "RPBE": 2.9, "rev-vdW-DF2": 3.95}, "methods_on_the_sign": "they agree", "bonds_cut": {"Au–Au": 8, "Au–H": 1}, "atoms_tried": 1, "largest_move_of_the_rest_Å": 0.69}, {"leaves_as": "AuH(g)", "its_unpaired_electrons_in_r²SCAN+rVV10": 0, "energy_eV": {"r²SCAN+rVV10": 3.21, "RPBE": 1.76, "rev-vdW-DF2": 2.76}, "methods_on_the_sign": "they agree", "bonds_cut": {"Au–Au": 8, "Au–H": 2}, "its_ligands": "It had none of its 1 ligand, and took 1 from other atoms.", "atoms_tried": 3, "largest_move_of_the_rest_Å": 0.22}], "from_the_starting_surface": [{"leaves_as": "Au(g)", "its_unpaired_electrons_in_r²SCAN+rVV10": 1, "energy_eV": {"r²SCAN+rVV10": 4.23, "RPBE": 2.85, "rev-vdW-DF2": 3.81}, "methods_on_the_sign": "they agree", "bonds_cut": {"Au–Au": 8}, "atoms_tried": 1, "largest_move_of_the_rest_Å": 0.12}]}, "the_modified_layer": {"about": "All in r²SCAN+rVV10, as means over each group. For the surface's own atoms, two numbers are the values before and after the modification. Bonds are judged by distance. A back bond joins two of the starting surface's atoms, other than H and terminal groups, and counts as broken once it's 25% longer or another atom has gone into it. ICOHP (more negative for a stronger covalent bond, and not a bond energy) and the bond order ICOBI come from our DFT code's own, still provisional projection, and compare only between bonds of the same elements. Bader's charges are left out where their basins are in doubt. Löwdin's depend on the projection, and show only trends.", "added_atoms": [{"atoms": "1 H, bonded to 2 Au", "height_over_those_Å": 0.92, "Bader_charge_e": -0.06, "Löwdin_charge_e": -0.24, "H–Au": {"length_Å": 1.762, "ICOHP_eV": -2.06, "ICOBI": 0.29}}], "lowest_and_highest_added_atom_over_the_starting_top_Å": [1.01, 1.01], "mean_distance_to_the_nearest_like_added_atom_Å": {"H": 11.6}, "the_surface's_atoms": [{"atoms": "2 Au, bonded to 1 H of the added atoms", "rise_Å": 0.09, "Bader_charge_e": [-0.04, 0.01], "change_of_Löwdin_charge_e": 0.15, "back_bonds_an_atom": {"before": 8.0, "kept": 8.0}, "kept_back_bonds": {"to": "Au", "length_Å": [2.891, 2.931], "ICOHP_eV": [-0.71, -0.62], "ICOBI": [0.116, 0.099]}}], "broken_back_bonds_in_the_cell": 0}, "levels_eV": {"work_function_before_and_after": {"r²SCAN+rVV10": [5.12, 5.13], "RPBE": [4.85, 4.86], "rev-vdW-DF2": [5.31, 5.31]}, "its_change": {"r²SCAN+rVV10": 0.0, "RPBE": 0.01, "rev-vdW-DF2": 0.0}}, "other_structures": {"others_that_r²SCAN+rVV10_relaxed_to_within_0.01_to_0.2_eV_a_cell": 0, "some_with_other_sites_or_bonds (which needn't be the next lowest)": [{"r²SCAN+rVV10_energy_above_this_one_eV_a_cell": 0.52, "added_atoms": "1 H bonded to 2 Au. Broken bonds of the surface's own: 12. New ones: 8."}]}, "structure": {"about": "Relaxed in r²SCAN+rVV10, in Cartesian Å, and without its 48 deepest atoms.", "cell": [[11.597, 0.0, 0.0], [0.0, 11.597, 0.0], [0.0, 0.0, 28.0]], "added": ["H 4.35 5.80 11.19"], "others": ["Au 4.35 7.30 10.27", "Au 4.35 4.30 10.27", "Au 7.25 10.15 10.17", "Au 1.45 10.15 10.17", "Au 1.45 1.45 10.17", "Au 7.25 1.45 10.17", "Au 10.15 1.45 10.17", "Au 4.35 1.44 10.17", "Au 10.15 10.15 10.17", "Au 1.42 7.25 10.17", "Au 7.27 7.25 10.17", "Au 4.35 10.15 10.17", "Au 1.42 4.35 10.17", "Au 7.27 4.35 10.17", "Au 10.15 7.25 10.17", "Au 10.15 4.35 10.17", "Au 5.79 8.68 8.17", "Au 2.91 8.68 8.17", "Au 5.79 2.92 8.17", "Au 2.91 2.92 8.17", "Au 5.80 5.80 8.15", "Au 2.90 5.80 8.15", "Au 8.70 0.00 8.15", "Au 0.00 0.00 8.15", "Au 0.00 8.70 8.15", "Au 8.70 8.70 8.14", "Au 8.70 2.89 8.14", "Au 0.00 2.89 8.14", "Au 0.00 5.80 8.14", "Au 8.69 5.80 8.14", "Au 5.80 0.00 8.14", "Au 2.90 0.00 8.14"]}, "run_times": ["r²SCAN+rVV10 relaxation of the starting surface in our DFT code, with other functionals' single points (80 atoms): 1,830 s on 16 vCPUs (AMD EPYC).", "r²SCAN+rVV10 relaxations of a gas in our DFT code, with other functionals' single points, 4 runs (1 to 2 atoms): 29 to 249 s each on 8 vCPUs (AMD EPYC, AMD EPYC 9755).", "relaxations with the treatment undone, on the learned potential PET-MAD-S (1.6): 20 s on 32 vCPUs (Intel Xeon Platinum 8488C).", "r²SCAN+rVV10 relaxations of the surfaces that products leave behind, in our DFT code, with other functionals' single points, 2 runs (79 to 80 atoms): 999 to 5,539 s each on 32 vCPUs (AMD EPYC, Intel Xeon).", "basin hopping on the learned potentials PET-MAD-XS and PET-MAD-S (1.6), 2 runs (81 atoms): 758 to 955 s each on 16 vCPUs (AMD EPYC).", "r²SCAN+rVV10 relaxations of a coverage's candidates in our DFT code, with other functionals' single points (81 atoms): 3,236 s on 32 vCPUs (AMD EPYC).", "relaxations with a learned potential, and not DFT (81 atoms): 1 s on one shared H100."]}